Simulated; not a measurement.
{"series": "Al on Zn in cubic ZnS", "what_changes": "the dopant's concentration, and with it the shape of its ordered array", "about": "These values are gathered from the members' own records, and the series may have further members that aren't given here. A pair of members is compared in the methods that have both. The methods disagree on it if two put it in opposite orders, each by more than any stated margin, and it's otherwise too close to tell if one is within that margin. Signs are counted likewise. A percentage is null where the mean size is within the margin. Agreement between methods doesn't show that they're right.", "quantities": [{"quantity": "free electrons for each dopant, with holes negative", "methods_and_checks": ["Plane-wave PAW calculations in VASP 6.6.1 (our patched build) of ordered supercells with the undoped lattice, on r²SCAN's structures (with rVV10 in a layered host), with no spin–orbit coupling. Our own script unfolds their bands onto the host's."], "members": [{"member": "1.56% of the Zn sites (4.0×10²⁰ cm⁻³)", "r²SCAN": 1.0, "TASK": 1.0, "LAK": 1.0}, {"member": "3.12% of the Zn sites (8.0×10²⁰ cm⁻³)", "note": "In HSE06, r²SCAN, TASK and LAK its effect on the Fermi level is uncertain.", "HSE06": 1.0, "r²SCAN": 1.0, "TASK": 1.0, "LAK": 1.0}, {"member": "6.25% of the Zn sites (1.6×10²¹ cm⁻³)", "note": "In HSE06, r²SCAN, TASK and LAK its effect on the Fermi level is uncertain.", "HSE06": 1.0, "r²SCAN": 1.0, "TASK": 1.0, "LAK": 1.0}], "agreement": {"margin": 0.15, "all methods": {"on_each_member's_sign": {"agree": 3, "disagree": 0}, "on_each_pair's_order": {"agree": 0, "disagree": 0, "too_close_to_tell": 3}}, "TASK against r²SCAN": {"on_each_member's_sign": {"agree": 3, "disagree": 0}, "on_each_pair's_order": {"agree": 0, "disagree": 0, "too_close_to_tell": 3}, "mean_difference": 0.0, "mean_absolute_difference_as_percent_of_the_mean_size": 0.0, "mean_absolute_difference_in_changes_between_members_as_percent_of_their_mean_size": null}, "LAK against r²SCAN": {"on_each_member's_sign": {"agree": 3, "disagree": 0}, "on_each_pair's_order": {"agree": 0, "disagree": 0, "too_close_to_tell": 3}, "mean_difference": 0.0, "mean_absolute_difference_as_percent_of_the_mean_size": 0.0, "mean_absolute_difference_in_changes_between_members_as_percent_of_their_mean_size": null}, "HSE06 against r²SCAN": {"on_each_member's_sign": {"agree": 2, "disagree": 0}, "on_each_pair's_order": {"agree": 0, "disagree": 0, "too_close_to_tell": 1}, "mean_difference": 0.0, "mean_absolute_difference_as_percent_of_the_mean_size": 0.0, "mean_absolute_difference_in_changes_between_members_as_percent_of_their_mean_size": null}}}, {"quantity": "the change in the gap between the host's band edges, at the undoped lattice, in eV", "methods_and_checks": ["Plane-wave PAW calculations in VASP 6.6.1 (our patched build) of ordered supercells with the undoped lattice, on r²SCAN's structures (with rVV10 in a layered host), with no spin–orbit coupling. Our own script unfolds their bands onto the host's. None of these functionals has the carriers' dynamical screening, which narrows a real doped crystal's gap, and only the hybrid has part of their exchange. The gap's narrowing by carriers missed our check: for Si in β-Ga₂O₃ and Zn in GaAs, HSE06 gave only about 12% of that inferred from measurements, and the meta-GGAs about 5%. For 11 isovalent dopants in tetrahedral hosts and In₂O₃, HSE06's change of gap, with the lattice free, always had the measured sign, and a median error of 0.02 eV, or 18% (15 to 34% in the meta-GGAs). It missed our check on the differences between one host's dopants. The array's shape matters. For 147 dopants in two shapes of cell, scaled to one concentration, r²SCAN's change of gap differed by a median of 0.012 eV (28% of it), and for one in ten by over 0.04 eV, or more than its own size. The edges are the host's own, at Γ and at Γ, and each is the mean of any states that the dopant splits, at one k-point of the cell. Its own states, a split-off one or another valley may lie further into the gap."], "members": [{"member": "1.56% of the Zn sites (4.0×10²⁰ cm⁻³)", "r²SCAN": -0.012, "TASK": -0.029, "LAK": -0.009}, {"member": "3.12% of the Zn sites (8.0×10²⁰ cm⁻³)", "note": "In HSE06, r²SCAN, TASK and LAK its effect on the Fermi level is uncertain.", "HSE06": -0.074, "r²SCAN": 0.008, "TASK": -0.012, "LAK": 0.017}, {"member": "6.25% of the Zn sites (1.6×10²¹ cm⁻³)", "note": "In HSE06, r²SCAN, TASK and LAK its effect on the Fermi level is uncertain.", "HSE06": -0.118, "r²SCAN": 0.037, "TASK": 0.002, "LAK": 0.057}], "agreement": {"margin": 0.01, "all methods": {"on_each_member's_sign": {"agree": 0, "disagree": 2, "too_close_to_tell": 1}, "on_each_pair's_order": {"agree": 2, "disagree": 1}}, "TASK against r²SCAN": {"on_each_member's_sign": {"agree": 1, "disagree": 0, "too_close_to_tell": 2}, "on_each_pair's_order": {"agree": 3, "disagree": 0}, "mean_difference": -0.024, "mean_absolute_difference_as_percent_of_the_mean_size": 126.3, "mean_absolute_difference_in_changes_between_members_as_percent_of_their_mean_size": 36.7}, "LAK against r²SCAN": {"on_each_member's_sign": {"agree": 1, "disagree": 0, "too_close_to_tell": 2}, "on_each_pair's_order": {"agree": 3, "disagree": 0}, "mean_difference": 0.0107, "mean_absolute_difference_as_percent_of_the_mean_size": 56.1, "mean_absolute_difference_in_changes_between_members_as_percent_of_their_mean_size": 34.7}, "HSE06 against r²SCAN": {"on_each_member's_sign": {"agree": 0, "disagree": 1, "too_close_to_tell": 1}, "on_each_pair's_order": {"agree": 0, "disagree": 1}, "mean_difference": -0.118, "mean_absolute_difference_as_percent_of_the_mean_size": 526.7, "mean_absolute_difference_in_changes_between_members_as_percent_of_their_mean_size": 251.7}}}, {"quantity": "the change in the gap once the lattice is free, in eV", "methods_and_checks": ["Plane-wave PAW calculations in VASP 6.6.1 (our patched build) of ordered supercells with the undoped lattice, on r²SCAN's structures (with rVV10 in a layered host), with no spin–orbit coupling. Our own script unfolds their bands onto the host's. None of these functionals has the carriers' dynamical screening, which narrows a real doped crystal's gap, and only the hybrid has part of their exchange. The gap's narrowing by carriers missed our check: for Si in β-Ga₂O₃ and Zn in GaAs, HSE06 gave only about 12% of that inferred from measurements, and the meta-GGAs about 5%. For 11 isovalent dopants in tetrahedral hosts and In₂O₃, HSE06's change of gap, with the lattice free, always had the measured sign, and a median error of 0.02 eV, or 18% (15 to 34% in the meta-GGAs). It missed our check on the differences between one host's dopants. The array's shape matters. For 147 dopants in two shapes of cell, scaled to one concentration, r²SCAN's change of gap differed by a median of 0.012 eV (28% of it), and for one in ten by over 0.04 eV, or more than its own size. The edges are the host's own, at Γ and at Γ, and each is the mean of any states that the dopant splits, at one k-point of the cell. Its own states, a split-off one or another valley may lie further into the gap. To that is added the undoped host's change of gap, in r²SCAN, under the strain that would free the doped cell."], "members": [{"member": "1.56% of the Zn sites (4.0×10²⁰ cm⁻³)", "r²SCAN": -0.033, "TASK": -0.05, "LAK": -0.03}, {"member": "3.12% of the Zn sites (8.0×10²⁰ cm⁻³)", "note": "In HSE06, r²SCAN, TASK and LAK its effect on the Fermi level is uncertain.", "HSE06": -0.111, "r²SCAN": -0.029, "TASK": -0.05, "LAK": -0.02}, {"member": "6.25% of the Zn sites (1.6×10²¹ cm⁻³)", "note": "In HSE06, r²SCAN, TASK and LAK its effect on the Fermi level is uncertain.", "HSE06": -0.166, "r²SCAN": -0.011, "TASK": -0.046, "LAK": 0.009}], "agreement": {"margin": 0.01, "all methods": {"on_each_member's_sign": {"agree": 2, "disagree": 0, "too_close_to_tell": 1}, "on_each_pair's_order": {"agree": 0, "disagree": 1, "too_close_to_tell": 2}}, "TASK against r²SCAN": {"on_each_member's_sign": {"agree": 3, "disagree": 0}, "on_each_pair's_order": {"agree": 0, "disagree": 0, "too_close_to_tell": 3}, "mean_difference": -0.0243, "mean_absolute_difference_as_percent_of_the_mean_size": 100.0, "mean_absolute_difference_in_changes_between_members_as_percent_of_their_mean_size": 81.8}, "LAK against r²SCAN": {"on_each_member's_sign": {"agree": 2, "disagree": 0, "too_close_to_tell": 1}, "on_each_pair's_order": {"agree": 2, "disagree": 0, "too_close_to_tell": 1}, "mean_difference": 0.0107, "mean_absolute_difference_as_percent_of_the_mean_size": 43.8, "mean_absolute_difference_in_changes_between_members_as_percent_of_their_mean_size": 77.3}, "HSE06 against r²SCAN": {"on_each_member's_sign": {"agree": 2, "disagree": 0}, "on_each_pair's_order": {"agree": 0, "disagree": 1}, "mean_difference": -0.118, "mean_absolute_difference_as_percent_of_the_mean_size": 592.5, "mean_absolute_difference_in_changes_between_members_as_percent_of_their_mean_size": 405.6}}}, {"quantity": "the Fermi level's depth into the conduction band, in eV", "methods_and_checks": ["Plane-wave PAW calculations in VASP 6.6.1 (our patched build) of ordered supercells with the undoped lattice, on r²SCAN's structures (with rVV10 in a layered host), with no spin–orbit coupling. Our own script unfolds their bands onto the host's. The rise of the absorption edge, or of the Fermi level over the valence edge, missed our check: for 10 donors in oxides and GaN, HSE06's was always above the measured one, by a median of 0.24 eV, or 82%, and the meta-GGAs' by 0.23 to 0.29 eV. It had the right order in 39 of the 41 pairs of one lab's samples that differ by over 0.05 eV. Between two shapes of cell, for 120 donors and acceptors in r²SCAN, the dopant's effect on the Fermi level differed by a median of 0.006 eV (2% of its depth), and for one in ten by over 0.04 eV (9%). Its effect on the mass differed by under 4% of the mass for nine in ten."], "members": [{"member": "1.56% of the Zn sites (4.0×10²⁰ cm⁻³)", "r²SCAN": 0.727, "TASK": 0.634, "LAK": 0.673}, {"member": "3.12% of the Zn sites (8.0×10²⁰ cm⁻³)", "note": "In HSE06, r²SCAN, TASK and LAK its effect on the Fermi level is uncertain.", "HSE06": 1.048, "r²SCAN": 1.004, "TASK": 0.857, "LAK": 0.913}, {"member": "6.25% of the Zn sites (1.6×10²¹ cm⁻³)", "note": "In HSE06, r²SCAN, TASK and LAK its effect on the Fermi level is uncertain.", "HSE06": 1.251, "r²SCAN": 1.159, "TASK": 0.963, "LAK": 1.048}], "agreement": {"margin": 0.03, "all methods": {"on_each_member's_sign": {"agree": 3, "disagree": 0}, "on_each_pair's_order": {"agree": 3, "disagree": 0}}, "TASK against r²SCAN": {"on_each_member's_sign": {"agree": 3, "disagree": 0}, "on_each_pair's_order": {"agree": 3, "disagree": 0}, "mean_difference": -0.145, "mean_absolute_difference_as_percent_of_the_mean_size": 15.1, "mean_absolute_difference_in_changes_between_members_as_percent_of_their_mean_size": 23.8}, "LAK against r²SCAN": {"on_each_member's_sign": {"agree": 3, "disagree": 0}, "on_each_pair's_order": {"agree": 3, "disagree": 0}, "mean_difference": -0.0853, "mean_absolute_difference_as_percent_of_the_mean_size": 8.9, "mean_absolute_difference_in_changes_between_members_as_percent_of_their_mean_size": 13.2}, "HSE06 against r²SCAN": {"on_each_member's_sign": {"agree": 2, "disagree": 0}, "on_each_pair's_order": {"agree": 1, "disagree": 0}, "mean_difference": 0.068, "mean_absolute_difference_as_percent_of_the_mean_size": 6.3, "mean_absolute_difference_in_changes_between_members_as_percent_of_their_mean_size": 31.0}}}, {"quantity": "the electrons' optical mass, in free electron masses", "methods_and_checks": ["Plane-wave PAW calculations in VASP 6.6.1 (our patched build) of ordered supercells with the undoped lattice, on r²SCAN's structures (with rVV10 in a layered host), with no spin–orbit coupling. Our own script unfolds their bands onto the host's. The masses missed our check against measured plasma energies: for 10 pairs of host and dopant, HSE06's median error was 32%, and the meta-GGAs' 19 to 34%. In HSE06, Mo in In₂O₃ got no mass, and counts as a miss. P in Ge was within 1%, Sn in In₂O₃ about 10% too light, C in GaAs 45% too heavy, and Nb in SrTiO₃ 65% too light. Two labs' masses for Al in ZnO themselves differ by a factor of 1.8. Between two shapes of cell, for 120 donors and acceptors in r²SCAN, the dopant's effect on the Fermi level differed by a median of 0.006 eV (2% of its depth), and for one in ten by over 0.04 eV (9%). Its effect on the mass differed by under 4% of the mass for nine in ten."], "members": [{"member": "1.56% of the Zn sites (4.0×10²⁰ cm⁻³)", "r²SCAN": 0.36, "TASK": 0.399, "LAK": 0.376}, {"member": "3.12% of the Zn sites (8.0×10²⁰ cm⁻³)", "note": "In HSE06, r²SCAN, TASK and LAK its effect on the Fermi level is uncertain.", "HSE06": 0.422, "r²SCAN": 0.458, "TASK": 0.492, "LAK": 0.469}, {"member": "6.25% of the Zn sites (1.6×10²¹ cm⁻³)", "note": "In HSE06, r²SCAN, TASK and LAK its effect on the Fermi level is uncertain.", "HSE06": 0.47, "r²SCAN": 0.513, "TASK": 0.502, "LAK": 0.535}], "agreement": {"margin": 0.04, "all methods": {"on_each_member's_sign": {"agree": 3, "disagree": 0}, "on_each_pair's_order": {"agree": 2, "disagree": 0, "too_close_to_tell": 1}}, "TASK against r²SCAN": {"on_each_member's_sign": {"agree": 3, "disagree": 0}, "on_each_pair's_order": {"agree": 2, "disagree": 0, "too_close_to_tell": 1}, "mean_difference": 0.0207, "mean_absolute_difference_as_percent_of_the_mean_size": 6.3, "mean_absolute_difference_in_changes_between_members_as_percent_of_their_mean_size": 32.7}, "LAK against r²SCAN": {"on_each_member's_sign": {"agree": 3, "disagree": 0}, "on_each_pair's_order": {"agree": 3, "disagree": 0}, "mean_difference": 0.0163, "mean_absolute_difference_as_percent_of_the_mean_size": 3.7, "mean_absolute_difference_in_changes_between_members_as_percent_of_their_mean_size": 7.2}, "HSE06 against r²SCAN": {"on_each_member's_sign": {"agree": 2, "disagree": 0}, "on_each_pair's_order": {"agree": 1, "disagree": 0}, "mean_difference": -0.0395, "mean_absolute_difference_as_percent_of_the_mean_size": 8.1, "mean_absolute_difference_in_changes_between_members_as_percent_of_their_mean_size": 12.7}}}, {"quantity": "the electrons' optical mass over that of the undoped host's rigid bands with as many, less one, in %", "methods_and_checks": ["Plane-wave PAW calculations in VASP 6.6.1 (our patched build) of ordered supercells with the undoped lattice, on r²SCAN's structures (with rVV10 in a layered host), with no spin–orbit coupling. Our own script unfolds their bands onto the host's. Between two shapes of cell, for 120 donors and acceptors in r²SCAN, the dopant's effect on the Fermi level differed by a median of 0.006 eV (2% of its depth), and for one in ten by over 0.04 eV (9%). Its effect on the mass differed by under 4% of the mass for nine in ten."], "members": [{"member": "1.56% of the Zn sites (4.0×10²⁰ cm⁻³)", "r²SCAN": 0.0, "TASK": 0.0, "LAK": 1.0}, {"member": "3.12% of the Zn sites (8.0×10²⁰ cm⁻³)", "note": "In HSE06, r²SCAN, TASK and LAK its effect on the Fermi level is uncertain.", "HSE06": -1.0, "r²SCAN": 1.0, "TASK": 1.0, "LAK": 2.0}, {"member": "6.25% of the Zn sites (1.6×10²¹ cm⁻³)", "note": "In HSE06, r²SCAN, TASK and LAK its effect on the Fermi level is uncertain.", "HSE06": -4.0, "r²SCAN": 2.0, "TASK": 1.0, "LAK": 4.0}], "agreement": {"margin": 8.0, "all methods": {"on_each_member's_sign": {"agree": 0, "disagree": 0, "too_close_to_tell": 3}, "on_each_pair's_order": {"agree": 0, "disagree": 0, "too_close_to_tell": 3}}, "TASK against r²SCAN": {"on_each_member's_sign": {"agree": 0, "disagree": 0, "too_close_to_tell": 3}, "on_each_pair's_order": {"agree": 0, "disagree": 0, "too_close_to_tell": 3}, "mean_difference": -0.333, "mean_absolute_difference_as_percent_of_the_mean_size": null, "mean_absolute_difference_in_changes_between_members_as_percent_of_their_mean_size": null}, "LAK against r²SCAN": {"on_each_member's_sign": {"agree": 0, "disagree": 0, "too_close_to_tell": 3}, "on_each_pair's_order": {"agree": 0, "disagree": 0, "too_close_to_tell": 3}, "mean_difference": 1.33, "mean_absolute_difference_as_percent_of_the_mean_size": null, "mean_absolute_difference_in_changes_between_members_as_percent_of_their_mean_size": null}, "HSE06 against r²SCAN": {"on_each_member's_sign": {"agree": 0, "disagree": 0, "too_close_to_tell": 2}, "on_each_pair's_order": {"agree": 0, "disagree": 0, "too_close_to_tell": 1}, "mean_difference": -4.0, "mean_absolute_difference_as_percent_of_the_mean_size": null, "mean_absolute_difference_in_changes_between_members_as_percent_of_their_mean_size": null}}}, {"quantity": "the rise of the vertical absorption edge with electrons, at the undoped lattice, in eV", "methods_and_checks": ["Plane-wave PAW calculations in VASP 6.6.1 (our patched build) of ordered supercells with the undoped lattice, on r²SCAN's structures (with rVV10 in a layered host), with no spin–orbit coupling. Our own script unfolds their bands onto the host's. None of these functionals has the carriers' dynamical screening, which narrows a real doped crystal's gap, and only the hybrid has part of their exchange. The rise of the absorption edge, or of the Fermi level over the valence edge, missed our check: for 10 donors in oxides and GaN, HSE06's was always above the measured one, by a median of 0.24 eV, or 82%, and the meta-GGAs' by 0.23 to 0.29 eV. It had the right order in 39 of the 41 pairs of one lab's samples that differ by over 0.05 eV."], "members": [{"member": "1.56% of the Zn sites (4.0×10²⁰ cm⁻³)", "r²SCAN": 0.776, "TASK": 0.668, "LAK": 0.724}, {"member": "3.12% of the Zn sites (8.0×10²⁰ cm⁻³)", "note": "In HSE06, r²SCAN, TASK and LAK its effect on the Fermi level is uncertain.", "HSE06": 1.072, "r²SCAN": 1.109, "TASK": 0.941, "LAK": 1.023}, {"member": "6.25% of the Zn sites (1.6×10²¹ cm⁻³)", "note": "In HSE06, r²SCAN, TASK and LAK its effect on the Fermi level is uncertain.", "HSE06": 1.259, "r²SCAN": 1.32, "TASK": 1.08, "LAK": 1.224}], "agreement": {"margin": 0.03, "all methods": {"on_each_member's_sign": {"agree": 3, "disagree": 0}, "on_each_pair's_order": {"agree": 3, "disagree": 0}}, "TASK against r²SCAN": {"on_each_member's_sign": {"agree": 3, "disagree": 0}, "on_each_pair's_order": {"agree": 3, "disagree": 0}, "mean_difference": -0.172, "mean_absolute_difference_as_percent_of_the_mean_size": 16.1, "mean_absolute_difference_in_changes_between_members_as_percent_of_their_mean_size": 24.3}, "LAK against r²SCAN": {"on_each_member's_sign": {"agree": 3, "disagree": 0}, "on_each_pair's_order": {"agree": 3, "disagree": 0}, "mean_difference": -0.078, "mean_absolute_difference_as_percent_of_the_mean_size": 7.3, "mean_absolute_difference_in_changes_between_members_as_percent_of_their_mean_size": 8.1}, "HSE06 against r²SCAN": {"on_each_member's_sign": {"agree": 2, "disagree": 0}, "on_each_pair's_order": {"agree": 1, "disagree": 0}, "mean_difference": -0.049, "mean_absolute_difference_as_percent_of_the_mean_size": 4.0, "mean_absolute_difference_in_changes_between_members_as_percent_of_their_mean_size": 11.4}}}, {"quantity": "the lattice's mean linear strain over the dopants' density, in Å³", "methods_and_checks": [{"for": ["1.56% of the Zn sites (4.0×10²⁰ cm⁻³)"], "about": "r²SCAN in VASP 6.6.1 (our patched build): the stress of an ordered supercell, relaxed at the undoped lattice, over the host's stiffness. Against measured lattices, for 17 dopants in Si, Ge, diamond, GaAs, GaSb and two oxides, the median error in the strain over the dopants' density was 0.25 Å³, or 9%, with every sign right, which passed our check. In those oxides, Nb's in SrTiO₃ was 1% too large, and Sn's in In₂O₃ 37% too small. It has no layered host."}, {"for": ["3.12% of the Zn sites (8.0×10²⁰ cm⁻³)", "6.25% of the Zn sites (1.6×10²¹ cm⁻³)"], "about": "r²SCAN in VASP 6.6.1 (our patched build): the stress of an ordered supercell, relaxed at the undoped lattice, over the host's stiffness. Against measured lattices, for 17 dopants in Si, Ge, diamond, GaAs, GaSb and two oxides, the median error in the strain over the dopants' density was 0.25 Å³, or 9%, with every sign right, which passed our check. In those oxides, Nb's in SrTiO₃ was 1% too large, and Sn's in In₂O₃ 37% too small. It has no layered host. "}], "members": [{"member": "1.56% of the Zn sites (4.0×10²⁰ cm⁻³)", "r²SCAN": 3.81}, {"member": "3.12% of the Zn sites (8.0×10²⁰ cm⁻³)", "note": "In HSE06, r²SCAN, TASK and LAK its effect on the Fermi level is uncertain.", "r²SCAN": 3.35}, {"member": "6.25% of the Zn sites (1.6×10²¹ cm⁻³)", "note": "In HSE06, r²SCAN, TASK and LAK its effect on the Fermi level is uncertain.", "r²SCAN": 2.16}]}]}